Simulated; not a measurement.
{"formula": "RhVO4", "space_group": "I4_1md", "property": "phonon spectrum", "method": {"name": "harmonic phonons by finite displacements in r²SCAN", "program": "Our DFT code for the forces and phonopy 4.13 for the interpolation, with our own scripts for the force constants and sums", "known_error": "In our tests of r²SCAN, 11 of 136 crystals with a measured structure had an imaginary mode, and in 7 crystals whose lowest mode was at 20i to 73i cm⁻¹, VASP's lay within 9 cm⁻¹ of it."}, "notes": ["The force constants are from frozen waves at 4 distinct wavevectors, on a superlattice that is at least 10 Å across.", "The LO–TO splitting is from Born charges and ε∞ found by perturbation theory in our DFT code with r²SCAN.", "The optical frequencies at Γ are without the shift of the longitudinal modes.", "The zone's boundary is listed only where a wave doubles the cell.", "The dispersion's lines are in the reciprocal axes of the conventional cell, and run from Γ up to the wave that doubles the primitive cell. A point with * is interpolated, which is least sure for the lowest branches, and can make a real mode imaginary. At ζ = 0 the longitudinal modes have their shift for that direction.", "A negative frequency is an imaginary one.", "Wavevectors q are in the reciprocal axes of the conventional cell."], "caution": "Some of these results are doubtful; see the notes after them.", "structure": {"cell": {"a": 6.483, "c": 5.781}, "sites": [["Rh", "4a", 0, 0, 0], ["V", "4a", 0, 0, 0.5186], ["O", "8b", 0, 0.3096, 0.5218], ["O", "8b", 0, 0.299, 0.9826]], "relaxed_in": "r²SCAN", "starting_structure": "a calculated one from the Alexandria database"}, "values": {"has_imaginary_modes": true, "most_imaginary_frequency_cm-1": -148, "most_imaginary_at": "Γ", "highest_frequency_cm-1": 811, "optical_frequencies_at_gamma_cm-1": [-148, -148, 138, 204, 204, 218, 284, 284, 294, 311, 327, 333, 359, 359, 379, 379, 418, 482, 485, 485, 509, 509, 513, 539, 557, 557, 607, 617, 683, 739, 739, 804, 809], "highest_longitudinal_frequency_at_gamma_cm-1": 811, "frequencies_at_zone_boundary_cm-1": {"q = (1/2, 0, 1/2)": [-137, 39, 147, 150, 186, 196, 211, 228, 243, 259, 286, 300, 320, 320, 329, 343, 356, 378, 388, 412, 472, 474, 478, 487, 538, 551, 561, 578, 584, 592, 627, 657, 745, 756, 793, 806], "q = (0, 0, 1)": [-135, -135, 140, 140, 158, 158, 221, 221, 288, 288, 299, 299, 309, 309, 338, 338, 350, 350, 382, 382, 491, 491, 505, 505, 518, 518, 558, 558, 600, 600, 643, 643, 739, 739, 809, 809], "q = (1/2, 1/2, 0)": [50, 50, 146, 146, 179, 179, 210, 210, 249, 249, 300, 300, 309, 309, 347, 347, 379, 379, 400, 400, 481, 481, 493, 493, 540, 540, 559, 559, 574, 574, 619, 619, 760, 760, 791, 791]}, "dispersion_cm-1": {"(ζ, 0, 0)": {"ζ = 0": [-148, 0, 0, 0, 138, 184, 204, 218, 240, 284, 294, 307, 311, 327, 333, 359, 366, 379, 389, 418, 482, 485, 488, 509, 513, 539, 541, 557, 559, 607, 617, 683, 739, 760, 804, 809], "ζ = 1/2*": [-141, 77, 92, 112, 182, 194, 205, 212, 217, 273, 296, 306, 307, 333, 345, 347, 352, 383, 395, 402, 480, 485, 489, 503, 516, 537, 554, 562, 577, 593, 622, 647, 739, 765, 796, 809], "ζ = 1": [-135, -135, 140, 140, 158, 158, 221, 221, 288, 288, 299, 299, 309, 309, 338, 338, 350, 350, 382, 382, 491, 491, 505, 505, 518, 518, 558, 558, 600, 600, 643, 643, 739, 739, 809, 809]}, "(ζ, ζ, 0)": {"ζ = 0": [-148, 0, 0, 0, 138, 184, 204, 218, 240, 284, 294, 307, 311, 327, 333, 359, 366, 379, 389, 418, 482, 485, 488, 509, 513, 539, 541, 557, 559, 607, 617, 683, 739, 760, 804, 809], "ζ = 1/4*": [-115, 72, 107, 123, 175, 176, 192, 203, 214, 265, 309, 323, 324, 332, 335, 336, 356, 385, 395, 411, 477, 481, 494, 497, 527, 538, 553, 559, 560, 598, 613, 654, 751, 761, 797, 803], "ζ = 1/2": [50, 50, 146, 146, 179, 179, 210, 210, 249, 249, 300, 300, 309, 309, 347, 347, 379, 379, 400, 400, 481, 481, 493, 493, 540, 540, 559, 559, 574, 574, 619, 619, 760, 760, 791, 791]}, "(0, 0, ζ)": {"ζ = 0": [-148, -148, 0, 0, 0, 138, 204, 204, 218, 284, 284, 294, 327, 331, 333, 359, 359, 379, 379, 418, 485, 485, 509, 509, 513, 528, 557, 557, 607, 615, 625, 683, 739, 739, 809, 811], "ζ = 1/2*": [-140, -140, 135, 135, 208, 208, 215, 224, 231, 262, 262, 282, 309, 310, 318, 343, 343, 387, 387, 409, 471, 471, 491, 491, 546, 547, 580, 582, 582, 585, 642, 675, 744, 744, 805, 809], "ζ = 1": [-135, -135, 140, 140, 158, 158, 221, 221, 288, 288, 299, 299, 309, 309, 338, 338, 350, 350, 382, 382, 491, 491, 505, 505, 518, 518, 558, 558, 600, 600, 643, 643, 739, 739, 809, 809]}}, "density_of_states": {"bin_width_cm-1": 50, "percent_of_modes": [1, 2, 4, 7, 8, 6, 13, 9, 2, 10, 6, 11, 5, 1, 3, 5, 3], "percent_imaginary": 3.7}, "mean_frequency_cm-1": null, "zero_point_energy_meV_per_atom": null, "vibrational_entropy_J_per_K_mol_atoms": null, "isochoric_heat_capacity_J_per_K_mol_atoms": null}, "ground_state": {"method": "r²SCAN", "program": "our DFT code", "energy_above_hull_meV_per_atom": 24, "magnetic_order": "none"}, "notes_on_the_results": {"notes": ["There are imaginary modes at 3 of the 4 wavevectors that were calculated. The lowest calculated mode is 148i cm⁻¹ at Γ. It has 65% of its kinetic energy on V, 20% on O and 15% on Rh, and moves the atoms mostly perpendicular to c. V moves furthest. So the crystal would distort at 0 K, unless zero-point motion prevents it. Heat can make such a structure stable, which harmonic phonons can't show.", "The sums over the modes don't count as values, since they need every mode to be real. With every imaginary mode, which is 3.7% of all, taken as a real one of the same size, the sums over the zone give a mean frequency of 413 cm⁻¹, a zero-point energy of 76.8 meV per atom, and at 298 K an entropy of 15.9 and a heat capacity of 17.8 J/(K·mol of atoms). The lowest gap in the spectrum runs from 418 to 469 cm⁻¹.", "The remaining notes are on the crystal's structure and ground state.", "The crystal lies 24 meV per atom above another structure of this formula, one from our own calculations in space group Cmcm.", "In r²SCAN, a gap as narrow as this crystal's is often half the real one, or less."]}, "run_times": {"this_property": ["Our DFT code, r²SCAN single point (12 atoms, 8×8×8 k-mesh): 20 s on 4 vCPUs (AMD EPYC).", "Our DFT code, r²SCAN single point, 49 runs: from 16 s (12 atoms, 8×8×8 k-mesh) to 51 s (24 atoms, 256 k-points) on 16 vCPUs (AMD EPYC), summing to 29 min.", "Our DFT code, r²SCAN DFPT permittivity and Born charges with their ground state (12 atoms, 7×7×7 k-mesh, further k-points of its own for the field's response): 27 s on 16 vCPUs (AMD EPYC).", "phonopy, phonon spectrum and thermal properties from given force constants (12 atoms): 5 s on 4 vCPUs (AMD EPYC).", "phonopy, phonon density of states from given force constants (12 atoms): 4 s on 4 vCPUs (AMD EPYC).", "phonopy, phonon dispersion from given force constants (12 atoms): 2 s on 4 vCPUs (AMD EPYC).", "Together these used 7.8 vCPU-hours."]}}